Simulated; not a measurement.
{"series": "Exchange of hydroxide, oxide or water for C₆H₈O₇, to give Ti(IV) with 1 × citrate, at a net charge of q", "what_changes": "the net charge q, by protons", "about": "These values are gathered from the members' own records, and the series may have further members that aren't given here. A pair of members is compared in the methods that have both. The methods disagree on it if two put it in opposite orders, each by more than any stated margin, and it's otherwise too close to tell if one is within that margin. Signs are counted likewise. A percentage is null where the mean size is within the margin. Agreement between methods doesn't show that they're right.", "quantities": [{"quantity": "log₁₀ K of exchange, with 12 outer waters", "methods_and_checks": ["Single points in def2-TZVPD and SMD water, with any CCSD(T) in a local approximation (DLPNO) and near its basis limit, on B3LYP-D4's structures and vibrations of the lowest forms that a learned potential proposed, at 25 °C. Any CCSD(T) has ωB97M-V's outer waters. All methods share their arrangements, which scatter by about 6 kJ/mol a solute, so small differences between members may be chance. We found too few measured constants of this sort to check it. As a rough guide, this is the check of our binding constants. Against 553 binding constants that were measured, or follow from measured constants, ωB97M-V's values with 12 outer waters were 2.5 powers of ten off on average (50% of their mean size), with a mean error of +1.8."], "members": [{"member": "q = +2", "note": "[TiO(H₂O)₅]²⁺ + C₆H₈O₇ ⇌ [Ti(C₆H₇O₇)(OH)(H₂O)₃]²⁺ + 2 H₂O.", "ωB97M-V": 1.2, "PBE0-D3(BJ)": 2.8, "r²SCAN-D4": 3.1}, {"member": "q = 0", "note": "[Ti(OH)₄(H₂O)₂] + C₆H₈O₇ ⇌ [Ti(C₆H₅O₇)(OH)(H₂O)₂] + 3 H₂O.", "ωB97M-V": 13.2, "PBE0-D3(BJ)": 15.1, "r²SCAN-D4": 12.5}, {"member": "q = −2", "note": "[TiO(OH)₄]²⁻ + C₆H₈O₇ ⇌ [Ti(C₆H₅O₇)(OH)₃]²⁻ + 2 H₂O.", "ωB97M-V": 19.7, "PBE0-D3(BJ)": 19.8, "r²SCAN-D4": 18.2}], "agreement": {"margin": 0.5, "all methods": {"on_each_member's_sign": {"agree": 3, "disagree": 0}, "on_each_pair's_order": {"agree": 3, "disagree": 0}}, "PBE0-D3(BJ) against ωB97M-V": {"on_each_member's_sign": {"agree": 3, "disagree": 0}, "on_each_pair's_order": {"agree": 3, "disagree": 0}, "mean_difference": 1.2, "mean_absolute_difference_as_percent_of_the_mean_size": 10.6, "mean_absolute_difference_in_changes_between_members_as_percent_of_their_mean_size": 9.7}, "r²SCAN-D4 against ωB97M-V": {"on_each_member's_sign": {"agree": 3, "disagree": 0}, "on_each_pair's_order": {"agree": 3, "disagree": 0}, "mean_difference": -0.1, "mean_absolute_difference_as_percent_of_the_mean_size": 12.0, "mean_absolute_difference_in_changes_between_members_as_percent_of_their_mean_size": 18.4}}}, {"quantity": "log₁₀ K of exchange, with no outer waters", "methods_and_checks": ["Single points in def2-TZVPD and SMD water, with any CCSD(T) in a local approximation (DLPNO) and near its basis limit, on B3LYP-D4's structures and vibrations of the lowest forms that a learned potential proposed, at 25 °C. Each species' form was chosen by ωB97M-V, allowing for outer waters, and so needn't be its lowest without them, or in another method. We found too few measured constants of this sort to check it. As a rough guide, this is the check of our binding constants. Against 553 binding constants that were measured, or follow from measured constants, ωB97M-V's values with no outer waters were 9.3 powers of ten off on average (185% of their mean size), with a mean error of +9.3."], "members": [{"member": "q = +2", "note": "[TiO(H₂O)₅]²⁺ + C₆H₈O₇ ⇌ [Ti(C₆H₇O₇)(OH)(H₂O)₃]²⁺ + 2 H₂O.", "ωB97M-V": 0.0, "PBE0-D3(BJ)": 2.2, "r²SCAN-D4": 2.7, "LC-ωPBE-D3(BJ)": 0.3}, {"member": "q = 0", "note": "[Ti(OH)₄(H₂O)₂] + C₆H₈O₇ ⇌ [Ti(C₆H₅O₇)(OH)(H₂O)₂] + 3 H₂O.", "ωB97M-V": 13.1, "PBE0-D3(BJ)": 14.2, "r²SCAN-D4": 13.4, "LC-ωPBE-D3(BJ)": 15.0}, {"member": "q = −2", "note": "[TiO(OH)₄]²⁻ + C₆H₈O₇ ⇌ [Ti(C₆H₅O₇)(OH)₃]²⁻ + 2 H₂O.", "ωB97M-V": 29.7, "PBE0-D3(BJ)": 31.6, "r²SCAN-D4": 31.9, "LC-ωPBE-D3(BJ)": 31.2}], "agreement": {"margin": 0.5, "all methods": {"on_each_member's_sign": {"agree": 2, "disagree": 0, "too_close_to_tell": 1}, "on_each_pair's_order": {"agree": 3, "disagree": 0}}, "PBE0-D3(BJ) against ωB97M-V": {"on_each_member's_sign": {"agree": 2, "disagree": 0, "too_close_to_tell": 1}, "on_each_pair's_order": {"agree": 3, "disagree": 0}, "mean_difference": 1.73, "mean_absolute_difference_as_percent_of_the_mean_size": 12.1, "mean_absolute_difference_in_changes_between_members_as_percent_of_their_mean_size": 3.7}, "r²SCAN-D4 against ωB97M-V": {"on_each_member's_sign": {"agree": 2, "disagree": 0, "too_close_to_tell": 1}, "on_each_pair's_order": {"agree": 3, "disagree": 0}, "mean_difference": 1.73, "mean_absolute_difference_as_percent_of_the_mean_size": 12.1, "mean_absolute_difference_in_changes_between_members_as_percent_of_their_mean_size": 8.1}, "LC-ωPBE-D3(BJ) against ωB97M-V": {"on_each_member's_sign": {"agree": 2, "disagree": 0, "too_close_to_tell": 1}, "on_each_pair's_order": {"agree": 3, "disagree": 0}, "mean_difference": 1.23, "mean_absolute_difference_as_percent_of_the_mean_size": 8.6, "mean_absolute_difference_in_changes_between_members_as_percent_of_their_mean_size": 5.4}}}, {"quantity": "the product's shortest bond from the centre to that ligand, in Å", "methods_and_checks": ["B3LYP-D4 in C-PCM water, with no outer waters. Each species' form was chosen by ωB97M-V, allowing for outer waters, and so needn't be its lowest without them, or in another method."], "members": [{"member": "q = +2", "note": "In [Ti(C₆H₇O₇)(OH)(H₂O)₃]²⁺.", "B3LYP-D4": 1.789}, {"member": "q = 0", "note": "In [Ti(C₆H₅O₇)(OH)(H₂O)₂].", "B3LYP-D4": 1.82}, {"member": "q = −2", "note": "In [Ti(C₆H₅O₇)(OH)₃]²⁻.", "B3LYP-D4": 1.979}]}]}